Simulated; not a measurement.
{"formula": "Ni8Ru", "space_group": "I4/mmm", "property": "electric field gradients and quadrupole couplings", "method": {"name": "r²SCAN", "program": "our DFT code", "known_error": "In our tests on 74 crystals, none a known magnet or with a U, 83 quadrupole couplings lay typically 10% from the measured ones, but small ones can be far off, and in four salts with nearly degenerate d orbitals Fe's Mössbauer splittings were mostly 1.6 to 3 times too large."}, "notes": ["The gradients are for atoms at rest. Vzz is the tensor's principal value of largest size. A coupling is the size of eQVzz/h, for the isotope's tabulated quadrupole moment Q (Stone, IAEA, INDC(NDS)-0833, 2021). A site's number counts its element's sites in the structure's order.", "The gradients are those of the magnetic state, whose order, uneven filling of the orbitals or slight distortion can give a site a gradient or an asymmetry that the structure's symmetry forbids. Where it makes a site's atoms differ, the largest is given. An NQR line leaves out the hyperfine field of that order, which would split it.", "The remaining notes are on the crystal's structure and ground state.", "r²SCAN can give a metal moments that are too large, or that the real one lacks, and can choose the wrong order."], "caution": "Some of these results are doubtful; see the notes after them.", "values": {"sites": {"Ni1": {"Vzz_1e21_V_per_m2": 2.2, "asymmetry": 0.22, "Vzz_axis": "at right angles to c", "isotope": "61Ni", "quadrupole_coupling_size_MHz": 8.61, "highest_NQR_line_MHz": 4.34}, "Ni2": {"Vzz_1e21_V_per_m2": 1.64, "asymmetry": 0.98, "isotope": "61Ni", "quadrupole_coupling_size_MHz": 6.43, "highest_NQR_line_MHz": 3.69}, "Ru": {"Vzz_1e21_V_per_m2": -0.65, "asymmetry": 0.0, "isotope": "101Ru", "quadrupole_coupling_size_MHz": 7.28, "highest_NQR_line_MHz": 2.18}}}, "structure": {"cell": {"a": 7.476, "c": 3.541}, "sites": [["Ni", "8h", 0.3318, 0.3318, 0], ["Ni", "8i", 0.3356, 0, 0], ["Ru", "2a", 0, 0, 0]], "relaxed_in": "r²SCAN", "starting_structure": "a calculated one from the Alexandria database"}, "ground_state": {"method": "r²SCAN", "program": "our DFT code", "energy_above_hull_meV_per_atom": 35, "magnetic_order": "ferromagnetic"}, "notes_on_the_results": {"notes": ["By Löwdin's projections, Ni1's d orbitals hold 8.78 electrons, and dxy + dx²−y² − (dxz + dyz)/2 − dz² is +0.04, with z along the axis of Vzz; Ni2's d orbitals hold 8.78 electrons, and dxy + dx²−y² − (dxz + dyz)/2 − dz² is +0.03, with z along the axis of Vzz. These counts move charge from anions to cations, so they compare only between sites with like neighbours, and to about 0.03 electron. A positive imbalance makes Vzz more positive, but uneven p orbitals, which aren't counted, often outweigh it.", "The gradient at Ni1 and Ni2 is less sure than the known error says. In our repeats of gradients over 0.3 × 10²¹ V/m² that passed our other checks, our DFT code's and VASP's sizes differed by over a quarter at 17 of 48 sites of Ni and 12 of 44 of Ir, against 4% of all others.", "At Ru, a coarser mesh of k-points may change the gradient by up to a quarter, or by 0.04 × 10²¹ V/m² where it is small.", "Where the asymmetry is near 1, Vzz's sign and axis say little.", "The remaining notes are on the crystal's structure and ground state.", "The ground state leaves out spin–orbit coupling, which is strong on Ru, and can change or remove the moments, and with them the order and any gap."]}, "run_times": {"this_property": ["Our DFT code, r²SCAN single point with electric field gradients, 2 runs (9 atoms, spin-polarised): 46 s (2,187 k-points) and 91 s (3,993 k-points) on 16 vCPUs (AMD EPYC).", "Our DFT code, r²SCAN single point (9 atoms, 1,029 k-points, spin-polarised): 90 s on 4 vCPUs (AMD EPYC).", "Together these used 43 vCPU-minutes."]}}